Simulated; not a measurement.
{"film": "amorphous In–Ga oxide (In:Ga = 3:1)", "defect": "one added H", "method": "Plane-wave PAW DFT in VASP 6.6.1, with the potentials In_d, Ga_d_GW, Zn, O and H, at 450 eV, in a periodic amorphous cell of about 72 metal atoms, made self-consistent at the one k-point (¼, ¼, ¼). Each run begins with a rough one in PBEsol, which in a charged cell gives a BRMIX warning, as it starts from neutral atoms. Every run is a single point at a structure that r²SCAN relaxed in our DFT code, in a cell that a learned potential had quenched. A defect's structure is a minimum from a search about one site. It needn't be the lowest there, nor its charge the stable one. The cell has one defect for about 100 O, and a uniform background cancels any charge. Its O are matched to the perfect film's by the least movement, which also names any vacant site, and a distance from the defect is from the nearest of that site and its H. r²SCAN and LAK are meta-GGAs, and HSE06 is a screened hybrid. A quadrupole coupling, as NMR sees it, is C_Q = eQV_zz/h, where V_zz is the largest principal value in size of the electric field gradient at the nucleus, with the atoms at rest and no spin. η is that tensor's asymmetry, from 0 to 1, and near 1 the sign of C_Q means little. Q is 2.85783 for ²H, −25.58 for ¹⁷O, 772 for ¹¹⁵In, 107 for ⁷¹Ga and 122 for ⁶⁷Zn, in mb (Pyykkö, Mol. Phys. 116, 1328, 2018), the last good to 8%. The cores are frozen, so their polarisation is left out. The atoms described are any H, any hydroxyl's O, the nearest metal to any H on metal and, where electrons are trapped, the nearby metal or pair of metals whose spheres gain most s electrons in r²SCAN. Beside an H, those must also match the metals that hold the electrons in our DFT code. If that leaves no O or no metal, the most changed one is added, which is that within 4 Å whose 1s level the defect moves most, up or down. In, Ga and Zn count as bonded to O within 2.65, 2.35 and 2.5 Å, and to H within 2.45, 2.2 and 2.25, and H to O within 1.3.", "film's_making": "The film is modelled by 8 cubic, periodic and stoichiometric cells of 180 atoms, with no surface and no hydrogen of their own. A learned potential cooled each from a melt, at 10 K/ps from 1,900 to 700 K, at no pressure. r²SCAN relaxed the cells to zero pressure, though a cube keeps a shear stress of about 1 GPa, and aged them: it put a vacancy (neutral, and +2) or a proton at each O, or a hydride beside each metal atom, relaxed, undid that and relaxed again, and kept any form that was over 0.04 eV lower with no O–O or metal–metal bond. A wider search can still find lower ones. A sputtered or ALD film isn't made so, and its structure may differ.", "known_errors": "Against PySCF's r²SCAN with all electrons in 11 small molecules, the gradients at In, Ga and Zn were on average 10 to 12% too small with the usual potentials, and 2 to 4% with semicore ones, which free the next s and p shells. With either they were about 4% too small at O, and 3% too large at H. In four cells of amorphous InGaZnO₄, semicore potentials raised In's by 10%, Ga's by 9% and Zn's by 4%. No value here is corrected for that. In five defects' cells with the usual potentials, a cutoff of 600 eV or four k-points moved an element's in r²SCAN by under 1% on average. No larger cell was tried, and no second code has repeated a film.", "lab_check": "Against seven measured couplings of Zn, Ga and O in crystalline oxides and hydroxides, r²SCAN's median miss was 20%, which misses our bar of 15%, LAK's 20% and HSE06's 18%. r²SCAN's were 20 to 26% too small at three Ga, 43% at the one Zn, and up to 17% too large at three O. With semicore potentials, which we tried afterwards, its median miss was 18%. We found none at In or H, or in a film.", "series": "Quadrupole couplings: added H atoms in amorphous In–Ga oxide (In:Ga = 3:1)", "cell": {"name": "cell 3, site 103", "atoms_with_no_defect": "In54 Ga18 O108", "side_Å": 13.35, "film's_density_g/cm³": 6.51}, "charge": "+1", "hydrogen_is": "a hydroxyl", "atoms_within_4_Å_of_the_defect_or_described_below,_by_their_numbers_in_this_cell,_xyz_in_Å": "H 180: 0.00 0.00 0.00; O 105: -0.99 0.05 0.08; O 175: 1.43 -0.89 0.03; Ga 66: -1.24 -0.93 1.70; In 14: -1.40 -1.74 -1.26; O 145: 0.28 -0.40 2.55; O 112: 1.68 1.78 -1.11; In 50: 2.63 0.78 0.55; O 103: -1.18 0.45 -2.57; O 72: -1.25 -2.51 0.71; In 27: -2.47 1.25 -1.05; In 10: 0.83 0.61 -2.87; O 114: 0.40 -1.85 -2.48; In 15: 1.51 -1.98 1.91; O 163: 1.64 2.23 1.73; O 81: -1.36 2.92 -0.72; In 38: 2.38 -1.73 -1.60; In 37: 0.62 3.35 -0.13; O 125: -3.36 -0.74 -1.02; O 95: -2.69 -0.31 2.52; O 120: -1.12 2.46 2.71; In 31: 0.52 1.39 3.65", "nuclei": [{"nucleus": "²H of atom 180", "is": "a hydroxyl's H", "neighbours_(and_how_many_O_each_metal_has)": "nearest O at 0.994 and 1.68 Å; its O has Ga at 1.91 Å (4 O), In at 2.22 Å (6 O), In at 2.27 Å (6 O)", "C_Q_MHz": {"r²SCAN": 0.211, "LAK": 0.208, "HSE06": 0.212}, "η": {"r²SCAN": 0.07, "LAK": 0.07, "HSE06": 0.07}}, {"nucleus": "¹⁷O of atom 105", "is": "a hydroxyl's O", "neighbours_(and_how_many_O_each_metal_has)": "Ga at 1.91 Å (4 O), In at 2.22 Å (6 O), In at 2.27 Å (6 O); H at 0.994 Å", "from_the_defect_Å": 0.99, "in_the_perfect_film": "Ga at 1.88 Å (4 O), In at 2.16 Å (6 O), In at 2.25 Å (5 O), In at 2.25 Å (6 O)", "moved_from_there_Å": 0.15, "in_the_perfect_film_in_r²SCAN": {"C_Q_MHz": 1.35, "η": 0.48}, "C_Q_MHz": {"r²SCAN": -4.89, "LAK": -5.19, "HSE06": -4.86}, "η": {"r²SCAN": 0.37, "LAK": 0.31, "HSE06": 0.4}}, {"nucleus": "¹¹⁵In of atom 38", "is": "the most changed metal within 4 Å", "neighbours": "O at 2.07, 2.07, 2.12, 2.18 and 2.34 Å; nearest metal In at 3.08 Å", "from_the_defect_Å": 3.35, "in_the_perfect_film": "O at 2.05, 2.08, 2.11, 2.18 and 2.24 Å; nearest metal In at 3.08 Å", "moved_from_there_Å": 0.22, "in_the_perfect_film_in_r²SCAN": {"C_Q_MHz": 97, "η": 0.7}, "C_Q_MHz": {"r²SCAN": -177, "LAK": -176, "HSE06": -186}, "η": {"r²SCAN": 0.53, "LAK": 0.53, "HSE06": 0.54}}], "other_atoms_within_4_Å": {"columns": "the atom (and its neighbours), its distance from the defect in Å, C_Q in MHz in the perfect film in r²SCAN, the same here in r²SCAN, LAK and HSE06, and η here in r²SCAN", "rows": ["O 175 (In3) 1.68 4.58 2.75 2.60 2.87 0.61", "Ga 66 (4 O) 2.30 18.3 26.1 26.4 27.2 0.22", "In 14 (6 O) 2.56 -184 -188 -184 -198 0.59", "O 145 (In2Ga, was In3Ga) 2.60 2.94 5.95 5.54 6.19 0.46", "O 112 (In4) 2.69 2.76 1.88 1.86 1.87 0.62", "In 50 (6 O, was 5 O) 2.79 381 -165 -162 -174 0.78", "O 103 (In4) 2.86 3.44 3.41 3.14 3.63 0.56", "O 72 (In2Ga) 2.90 5.41 4.97 4.54 5.24 0.25", "In 27 (6 O) 2.96 202 259 258 271 0.48", "In 10 (6 O) 3.05 -367 -378 -376 -399 0.11", "O 114 (In4) 3.12 2.96 3.28 2.97 3.51 0.50", "In 15 (6 O) 3.14 181 258 256 270 0.38", "O 163 (In4) 3.27 -2.44 0.63 0.67 0.62 0.38", "O 81 (In3) 3.30 4.20 4.39 3.99 4.70 0.58", "In 37 (6 O) 3.41 223 285 281 298 0.66", "O 125 (In3Ga, was In2Ga) 3.59 -3.00 2.62 2.52 2.66 0.91", "O 95 (In2Ga) 3.70 4.57 4.48 4.13 4.72 0.66", "O 120 (In2Ga) 3.83 5.28 5.22 4.84 5.49 0.49", "In 31 (6 O) 3.94 115 158 157 167 0.70"]}, "run_times": ["r²SCAN ground state, with core levels and field gradients, in VASP, 2 runs (180 to 181 atoms): 660 to 1,628 s each on 16 vCPUs (Intel Xeon).", "LAK ground state, with core levels and field gradients, in VASP (181 atoms): 1,361 s on 16 vCPUs (AMD EPYC).", "HSE06 ground state, with core levels and field gradients, in VASP (181 atoms): 4,259 s on 16 vCPUs (AMD EPYC)."]}